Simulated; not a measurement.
{"property": "how strain changes a point defect's energies", "host": "zinc-blende ZnSe", "formula": "ZnSe", "defect": "In on a site of Zn paired with Li on a site of Zn", "symbol": "In_Zn–Li_Zn", "method": "Plane-wave PAW DFT, in a supercell of 256 sites with one k-point away from Γ, Gaussian smearing of 0.01 eV and no symmetry, at 0 K and without vibrations, dispersion or spin–orbit coupling. Each charge starts from its own lowest site, structure and spin, which a search of many sites, rebonded shapes and random moves had found in r²SCAN and HSE06, without strain and with an older build. HSE06 relaxed the atoms to 0.005 eV/Å without strain, and to 0.01 at each strain of the series. DD-r²SCAN and r²SCAN each moved the atoms again, without strain. Each method has its own lattice and elastic constants, and its cutoff's middle is 390 eV in HSE06, 450 eV in DD-r²SCAN and 450 eV in r²SCAN. DD-r²SCAN is a dielectric-dependent global hybrid on r²SCAN, whose 15.6% of exact exchange is the inverse of r²SCAN's optical permittivity. G₀W₀ gives only the slope of the host's gap, on r²SCAN's orbitals and lattice and among 6×6×6 k-points. Each relaxed cell was searched for lower electronic states. A strained one starts from the unstrained structure and magnetic order, so another form may come lower under strain. Dipoles come from the stress less the perfect supercell's, averaged over the defect's own symmetry.", "known_error": "Against measurements, and as a share of their mean size, HSE06 missed the volumes of 12 dopants in Si, Ge, GaAs and diamond by 20% on average, the pressure shifts of 16 levels in Si, Ge, GaAs and InP by 19%, and the traceless dipoles of 6 defects in Si and diamond by 26%, with every clear sign right. Most of those levels' shifts are largely the band's own. No other host was checked, and so no oxide or nitride.", "definitions": "Strain and stress are positive in tension. The conventional cell's a lies along x and its b in the plane of x and y, and tensors are listed as xx, yy, zz, yz, xz and xy. The elastic dipole is minus the formation energy's slope in the strain, with the atoms' chemical potentials fixed. The relaxation volume is that energy's slope in the pressure, where 1 Å³ is 6.24 meV/GPa. It's the crystal's change of volume at a fixed number of sites. An atom's listed neighbours are only its nearest, and may leave out bonds that are over about a tenth longer. Under biaxial strain the crystal is a film on the named plane with a free face, and under uniaxial stress a bar along the named direction with free sides, both by linear elasticity. Slopes are for the printed orientation under each equivalent plane or direction. The series takes at each sign the one that lowers the energy most, as if the defect could turn.", "notes": [], "host_crystal": {"space_group": "F-43m", "a_b_c_Å": {"HSE06": [5.701, 5.701, 5.701], "DD-r²SCAN": [5.664, 5.664, 5.664], "r²SCAN": [5.667, 5.667, 5.667]}, "volume_per_atom_Å3": {"HSE06": 23.16, "DD-r²SCAN": 22.71, "r²SCAN": 22.74}, "bulk_modulus_GPa": {"HSE06": 62, "DD-r²SCAN": 67, "r²SCAN": 65}, "elastic_constants_in_HSE06_GPa": {"C11": 87, "C12": 50, "C44": 40}, "band_gap_eV": {"HSE06": 2.34, "DD-r²SCAN": 2.82, "r²SCAN": 1.88}, "gap_under_pressure_meV_per_GPa": {"HSE06": 72.1, "DD-r²SCAN": 69.9, "r²SCAN": 65.6, "G₀W₀": 77.5}}, "states": [{"charge": 0, "net_spin_μB": 0, "structure_in_HSE06": {"point_group_within_0.04_Å": "m", "in_words": "One In has 4 Se at 2.55 to 2.60 Å, and lies on a site of Zn, which in the perfect crystal has 4 neighbours at a mean 2.47 Å. One Li has 4 Se at 2.46 to 2.52 Å, and lies on a site of Zn, which in the perfect crystal has 4 neighbours at a mean 2.47 Å.", "nearest_atoms_Å": ["In -1.44 -0.03 1.44", "Li 1.44 0.03 -1.44", "Se 2.83 -1.44 -2.83", "Se -0.04 1.43 -2.83", "Se 2.83 1.43 0.04", "Se 0.03 -1.51 -0.03", "Se 0.04 1.49 2.94", "Se -2.94 1.49 -0.04", "Se -2.96 -1.49 2.96"]}, "Bader_charges_and_volumes_in_HSE06": "In +1.17 e and 20.4 Å³; Li +0.87 e and 3.6 Å³; the perfect host's Se -0.86 e and 31.6 Å³; the perfect host's Zn +0.86 e and 14.7 Å³", "elastic_dipole_eV": {"HSE06": [4.2, 4.3, 4.2, 0.1, 0.1, -0.1], "DD-r²SCAN": [4.7, 4.9, 4.7, 0.1, 0.1, -0.1], "r²SCAN": [4.9, 5.0, 4.9, 0.1, 0.1, -0.1]}, "relaxation_volume_Å3": {"HSE06": 11.0, "DD-r²SCAN": 11.5, "r²SCAN": 12.1}, "slopes_of_the_formation_energy": {"meV_per_%_of_biaxial_strain": {"(0 0 1), (1 0 0)": {"HSE06": -37, "DD-r²SCAN": -40, "r²SCAN": -42}, "(0 1 0)": {"HSE06": -34, "DD-r²SCAN": -37, "r²SCAN": -39}}, "meV_per_%_of_strain_under_uniaxial_stress": {"[1 1 0], [0 1 -1], [1 0 1]": {"HSE06": -18, "DD-r²SCAN": -20, "r²SCAN": -20}, "[1 -1 0], [0 1 1]": {"HSE06": -20, "DD-r²SCAN": -22, "r²SCAN": -22}, "[1 0 -1]": {"HSE06": -16, "DD-r²SCAN": -18, "r²SCAN": -18}}}}], "agreement_of_the_methods": "Each of the defect's volumes and slopes has 3 methods. Of the 6 that aren't close to zero, they agree on every sign, and their range is a median 12% of the largest size.", "series_in_HSE06": {"hydrostatic_pressure": {"volume_change_%": [-1.5, 0.0, 1.5], "pressure_GPa": [0.97, 0.0, -0.9], "band_gap_eV": [2.405, 2.338, 2.271], "charge_0": {"change_in_formation_energy_meV": [63, 0, -65], "mean_distance_from_In_to_its_4_nearest_Se_Å": [2.578, 2.587, 2.596], "mean_distance_from_Li_to_its_4_nearest_Se_Å": [2.458, 2.48, 2.503]}}, "biaxial_strain_on_(0 0 1)_unless_another_is_named": {"strain_%": [-2.0, -1.0, 0.0, 1.0, 2.0], "stress_GPa": [-1.68, -0.82, 0.0, 0.77, 1.49], "volume_change_per_unit_strain": 0.85, "band_gap_eV": [2.349, 2.346, 2.338, 2.247, 2.16], "charge_0": {"plane": ["(0 1 0)", "(0 1 0)", null, "(0 0 1)", "(0 0 1)"], "change_in_formation_energy_meV": [60, 32, 0, -39, -82], "mean_distance_from_In_to_its_4_nearest_Se_Å": [2.579, 2.583, 2.587, 2.593, 2.598], "mean_distance_from_Li_to_its_4_nearest_Se_Å": [2.456, 2.468, 2.48, 2.494, 2.507]}}, "uniaxial_stress_along_[1 1 0]_unless_another_is_named": {"strain_%": [-1.0, 0.0, 1.0], "stress_GPa": [-0.81, 0.0, 0.78], "volume_change_per_unit_strain": 0.43, "band_gap_eV": [2.31, 2.338, 2.292], "charge_0": {"direction": ["[1 0 -1]", null, "[1 -1 0]"], "change_in_formation_energy_meV": [15, 0, -21], "mean_distance_from_In_to_its_4_nearest_Se_Å": [2.585, 2.587, 2.59], "mean_distance_from_Li_to_its_4_nearest_Se_Å": [2.475, 2.48, 2.487]}}}, "run_times": ["HSE06 relaxation and search for lower states of the perfect supercell, in the DFT code (256 atoms): 89 s on one H100.", "HSE06 relaxation and search for lower states, in the DFT code (256 atoms): 97 s on one H100.", "HSE06 relaxations and searches for lower states under strain of the perfect supercell, in the DFT code, 5 runs (256 atoms): 170 to 333 s each on one H100.", "HSE06 relaxations and searches for lower states under strain, in the DFT code (256 atoms): 722 s on one H100.", "DD-r²SCAN relaxation and search for lower states of the perfect supercell, in the DFT code (256 atoms): 132 s on one H100.", "DD-r²SCAN relaxation and search for lower states, in the DFT code (256 atoms): 141 s on one H100.", "r²SCAN relaxation and search for lower states of the perfect supercell, in the DFT code (256 atoms): 343 s on 32 vCPUs (Intel Xeon).", "r²SCAN relaxation and search for lower states, in the DFT code (256 atoms): 637 s on 32 vCPUs (AMD EPYC 9755)."]}